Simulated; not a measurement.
{"formula": "Cu2HfSi", "space_group": "Cmcm", "property": "Bader charges", "method": {"name": "r²SCAN, with Bader's analysis of the density", "program": "our DFT code", "known_error": "In our tests on over 100 crystals, our DFT code's and VASP's mean charges of an element differed by 0.01 e in the median, and by about 0.3 e at most, in perchlorates, where our DFT code's match a calculation with all the electrons."}, "notes": ["A Bader charge is not an oxidation state: in a salt it's usually smaller, and in an alloy it also counts how the atoms share the space.", "Our own script averages the atoms' charges, and gives any maximum of the density on a bond between two like atoms of a non-metal or metalloid to those atoms.", "Electrons between the atoms, as in an electride, count as an atom's unless the density has a maximum there.", "The values leave out spin–orbit coupling."], "values": {"mean_charges_e": {"Cu": -0.51, "Hf": 1.65, "Si": -0.64}, "mean_basin_volumes_Å3": {"Cu": 13.7, "Hf": 13.7, "Si": 15.7}}, "structure": {"cell": {"a": 3.897, "b": 9.339, "c": 6.246}, "sites": [["Cu", "8f", 0, 0.1292, 0.0537], ["Hf", "4c", 0, 0.4186, 0.25], ["Si", "4c", 0, 0.7059, 0.25]], "relaxed_in": "r²SCAN", "starting_structure": "a calculated one from the Alexandria database"}, "ground_state": {"method": "r²SCAN", "program": "our DFT code", "energy_above_hull_meV_per_atom": 76, "magnetic_order": "none"}, "run_times": {"this_property": ["Our DFT code, r²SCAN single point with Bader charges (8 atoms, 800 k-points): 63 s on 4 vCPUs (Intel Xeon)."]}}